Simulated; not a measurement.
{"material": "MgPd on ZnO(000-1)", "family": "contacts to zinc oxide and gallium oxide", "design": {"semiconductor": "ZnO", "face": "(000-1)", "contact": "MgPd"}, "name": "MgPd on ZnO(000-1)", "semiconductor": "ZnO", "semiconductor_face": "(000-1)", "contact": "MgPd", "contact_structure": "relaxed from COD 1538006", "contact_space_group": "Pm-3m", "spin": "none, so any magnetic order is left out", "terminating_element": null, "segregated_element": null, "method": "Periodic cells of alternating semiconductor and contact, each with two interfaces and its own orientation of the contact, which takes the strain. The learned potential PET-MAD chose each cell's endings and arrangement. Our DFT code then relaxed all but the semiconductor's middle in r²SCAN (PAW, 480 eV). A barrier joins r²SCAN's Fermi level to the bulk's HSE06 band edges through the electrostatic potential in that middle, with spin–orbit coupling in the valence edge. It is the named face's, and the interface energy is the mean of that face's and the opposite one's. The interface energy is against the bulk semiconductor and the strained contact, whose strain energy is the learned potential's, at the chemical potentials given, which are in the middle of any range that is left free, and against the pure element for any added atoms. That with no reservoir has each cell at the potentials that favour it least, of those that the two crystals allow. A relaxation has settled once its forces are under 0.12 eV/Å and the next step promises under 0.03 eV, or once they are under 0.35 eV/Å and two steps have gained under 0.03 eV.", "check_against_measurements": {"summary": "This method failed its comparison with measurements on such contacts. Against published electron barriers of 28 contacts on ZnO and β-Ga₂O₃, it was 0.57 eV off (root mean square), and 0.28 eV too low on average. The difference between two contacts was 0.75 eV off, which is worse than the 0.25 eV of predicting none, as it makes barriers vary with the metal far more than measured ones do. Compounds and interface energies are unchecked. That comparison came before the search was made to favour stoichiometric faces, and a rerun of most of its cases was still worse than predicting none. The calculated gaps of ZnO and β-Ga₂O₃ are only 2.50 and 4.19 eV, against a measured 3.35 (as quoted in Allen's thesis, University of Canterbury, 2008) and 4.88 (as quoted by Mock et al., Physical Review B 96, 245205, 2017), so hole barriers are probably too low. So these values are this method's, and aren't known to be a real contact's.", "properties": {}}, "notes": ["on this polar face the barrier is rough, as the potential's slope in the semiconductor's middle is followed in a straight line to the face", "every interface is clean and at 0 K; the search lets the outer 3 to 4 Å of each crystal mix, which for a reactive metal can take up most or all of the contact, as that may be only 11 Å thick", "the search is short and can miss the lowest arrangement, and the barriers have no image lowering or band bending", "the k-mesh is shifted to leave out the zone's centre, so states at a band's very edge aren't sampled; a negative barrier means that the Fermi level lies in the band, and its size is rough", "VASP supplied the band edges' small steps from the k-mesh to the true extrema, and the spin–orbit shift", "in choosing the cells, any more or less O than a stoichiometric face has was priced at whichever end of the semiconductor's range of chemical potentials favours it least", "the search could add or remove outer atoms, so the element that meets the contact needn't be the one that usually ends this face"], "caution": "Some of these results are doubtful; see the notes after them.", "electron_barrier_eV": 0.03, "hole_barrier_eV": 2.47, "hse06_band_gap_eV": 2.5, "interface_energy_J_per_m2": -0.73, "interface_energy_with_no_reservoir_J_per_m2": 0.93, "values_are": "means over the cells", "cells_without_a_result": 0, "barrier_standard_error_eV": 0.27, "barrier_standard_error_is": "from the 0.27 eV by which such a contact's cells usually scatter", "chemical_potentials_against_the_elements_eV": {"Zn": -1.64, "O": -1.64, "Mg": -0.72, "Pd": -0.72}, "cells": [{"contact_face": "(111)", "contact_strains_percent": [-4.0, -4.0], "area_angstrom2": 63.6, "formula": "Mg30O60Pd23Zn55", "electron_barrier_eV": 0.03, "hole_barrier_eV": 2.47, "interface_energy_J_per_m2": -0.73, "rough_electron_barrier_at_the_opposite_face_eV": -0.53, "depth_of_the_deepest_atom_whose_bonding_differs_from_the_bulks_angstrom": 5.1, "k_mesh": [4, 4, 1], "largest_force_eV_per_angstrom": 0.118, "relaxation_settled": true, "thickest_mixed_layer_angstrom": 1.4, "contact_atoms": 53, "contact_atoms_over_3.6_angstrom_from_the_semiconductors": 30, "structure_from_the_learned_potential": {"lattice_angstrom": [[6.478, 5.61, 0.0], [-8.097, 2.805, 0.0], [4.018, -0.155, 34.83]], "species": ["Pd", "Pd", "Pd", "Pd", "Mg", "Mg", "Pd", "Pd", "Pd", "Mg", "Mg", "O", "O", "O", "Mg", "O", "Mg", "Mg", "Mg", "Mg", "O", "Zn", "O", "O", "O", "O", "Zn", "O", "O", "Zn", "Zn", "Zn", "Zn", "Zn", "Zn", "Zn", "Zn", "Zn", "Zn", "Zn", "Zn", "O", "O", "O", "O", "O", "O", "O", "Zn", "Zn", "Zn", "Zn", "Zn", "Zn", "Zn", "O", "O", "O", "O", "O", "O", "O", "Zn", "Zn", "Zn", "Zn", "Zn", "Zn", "Zn", "O", "O", "O", "O", "O", "O", "O", "Zn", "Zn", "Zn", "Zn", "Zn", "Zn", "Zn", "O", "O", "O", "O", "O", "O", "O", "Zn", "Zn", "Zn", "Zn", "Zn", "Zn", "Zn", "O", "O", "O", "O", "O", "O", "O", "Zn", "Zn", "Zn", "Zn", "Zn", "Zn", "Zn", "O", "O", "O", "O", "O", "O", "O", "Zn", "Zn", "Zn", "Zn", "Zn", "Mg", "Zn", "O", "O", "O", "O", "O", "O", "O", "Mg", "Mg", "Mg", "Mg", "Pd", "Pd", "Pd", "Pd", "Mg", "Mg", "Mg", "Mg", "Pd", "Pd", "Pd", "Pd", "Mg", "Mg", "Mg", "Mg", "Pd", "Pd", "Pd", "Pd", "Mg", "Mg", "Mg", "Mg", "Pd", "Pd", "Pd", "Pd", "Mg", "Mg", "Mg", "Mg"], "cartesian_positions_angstrom": [[-3.261, 5.137, -13.89], [-6.488, 2.39, -13.59], [1.016, 3.913, -13.814], [-2.573, 1.068, -13.846], [3.502, 4.297, -12.585], [-0.856, 5.58, -12.728], [-8.258, 4.406, -12.922], [-5.572, 4.635, -12.269], [-4.778, 0.653, -12.207], [-2.646, 3.186, -11.692], [0.46, 3.333, -11.185], [-1.27, 4.666, -10.948], [1.788, 6.69, -9.802], [4.38, 4.447, -10.755], [-5.52, 2.73, -10.381], [-3.816, 3.78, -10.146], [-2.986, 5.548, -10.178], [-0.455, -0.113, -11.102], [2.861, 5.117, -9.784], [0.057, 5.683, -9.796], [1.228, 3.99, -9.523], [-3.273, 3.613, -8.242], [0.714, -0.974, -9.785], [-4.971, 2.948, -7.438], [-3.186, 5.671, -7.888], [3.312, 5.472, -7.662], [0.27, 3.528, -7.884], [-1.593, 2.777, -7.582], [-0.07, 5.65, -7.592], [-6.726, 3.921, -7.567], [1.671, 6.659, -7.799], [3.035, 3.427, -7.557], [-1.338, 0.829, -7.692], [-1.568, 7.06, -7.913], [-4.865, 2.856, -5.433], [-3.178, 5.599, -5.598], [-1.621, 2.827, -5.528], [-0.018, 5.612, -5.559], [-0.004, -0.028, -5.602], [1.576, 2.818, -5.59], [3.241, 5.594, -5.486], [-6.526, 3.759, -4.901], [3.27, 3.708, -4.974], [-3.22, 3.774, -4.949], [-1.622, 6.541, -4.927], [-1.622, 0.936, -4.958], [-0.002, 3.757, -4.928], [1.623, 6.548, -4.976], [-6.478, 3.74, -2.929], [3.239, 3.74, -2.929], [-3.239, 3.74, -2.929], [-1.619, 6.545, -2.929], [-1.619, 0.935, -2.929], [0.0, 3.74, -2.929], [1.619, 6.545, -2.929], [-4.858, 2.805, -2.296], [-3.239, 5.61, -2.296], [-1.619, 2.805, -2.296], [0.0, 5.61, -2.296], [0.0, 0.0, -2.296], [1.619, 2.805, -2.296], [3.239, 5.61, -2.296], [-4.858, 2.805, -0.316], [-3.239, 5.61, -0.316], [-1.619, 2.805, -0.316], [0.0, 5.61, -0.316], [0.0, 0.0, -0.316], [1.619, 2.805, -0.316], [3.239, 5.61, -0.316], [-6.478, 3.74, 0.316], [3.239, 3.74, 0.316], [-3.239, 3.74, 0.316], [-1.619, 6.545, 0.316], [-1.619, 0.935, 0.316], [0.0, 3.74, 0.316], [1.619, 6.545, 0.316], [-6.478, 3.74, 2.296], [3.239, 3.74, 2.296], [-3.239, 3.74, 2.296], [-1.619, 6.545, 2.296], [-1.619, 0.935, 2.296], [0.0, 3.74, 2.296], [1.619, 6.545, 2.296], [-4.858, 2.805, 2.929], [-3.239, 5.61, 2.929], [-1.619, 2.805, 2.929], [0.0, 5.61, 2.929], [0.0, 0.0, 2.929], [1.619, 2.805, 2.929], [3.239, 5.61, 2.929], [-4.873, 2.798, 4.902], [-3.245, 5.599, 4.9], [-1.614, 2.798, 4.9], [-0.003, 5.613, 4.9], [0.001, 0.01, 4.902], [1.626, 2.791, 4.901], [3.238, 5.607, 4.902], [-6.479, 3.736, 5.576], [3.239, 3.738, 5.544], [-3.242, 3.724, 5.526], [-1.629, 6.549, 5.522], [-1.622, 0.933, 5.552], [0.008, 3.74, 5.523], [1.619, 6.54, 5.547], [-3.244, 3.675, 7.482], [-1.666, 6.568, 7.478], [0.05, 3.75, 7.479], [3.234, 3.731, 7.508], [1.62, 6.538, 7.513], [-1.625, 0.929, 7.52], [-6.481, 3.737, 7.558], [-3.247, 5.554, 8.112], [-0.039, 5.632, 8.109], [-1.576, 2.818, 8.126], [3.235, 5.6, 8.177], [-0.018, -0.004, 8.196], [-4.857, 2.784, 8.2], [1.63, 2.81, 8.194], [-3.256, 5.337, 10.032], [-0.206, 5.748, 10.029], [-1.387, 2.906, 10.053], [3.236, 5.588, 10.144], [-4.863, 2.698, 10.174], [1.704, 2.847, 10.164], [-0.091, 0.028, 10.169], [-6.488, 3.74, 10.714], [-1.678, 1.046, 10.825], [3.375, 3.7, 10.822], [-1.832, 6.551, 10.826], [-3.158, 3.528, 10.837], [1.538, 6.428, 10.837], [0.142, 3.909, 10.816], [-2.624, 2.132, 12.274], [-3.308, 6.746, 12.269], [0.98, 5.091, 12.296], [-6.502, 3.651, 12.634], [-0.033, 2.774, 13.745], [-4.055, 4.165, 13.738], [-0.837, 6.943, 13.774], [3.21, 5.569, 13.867], [-1.648, 4.622, 14.445], [2.407, 3.217, 14.486], [-0.831, 0.433, 14.484], [-4.888, 1.832, 14.515], [-3.256, 6.499, 15.38], [0.778, 5.095, 15.388], [-2.448, 2.292, 15.396], [-6.51, 3.694, 15.412], [-0.831, 6.952, 16.415], [3.202, 5.555, 16.463], [-4.071, 4.165, 16.364], [-0.025, 2.769, 16.39], [-4.878, 1.833, 17.345], [-0.84, 0.425, 17.289], [-1.654, 4.617, 17.306], [2.407, 3.215, 17.336], [-3.246, 6.517, 18.237], [0.776, 5.107, 18.228], [-6.521, 3.672, 18.239], [-2.455, 2.264, 18.274], [-0.803, 6.971, 19.231], [3.163, 5.534, 19.248], [-4.084, 4.155, 19.072], [0.006, 2.767, 19.13], [2.488, 3.156, 20.197], [-1.702, 4.544, 20.059], [-0.9, 0.477, 20.05], [-4.847, 1.881, 20.269]]}, "structure_relaxed_in_r2scan": {"lattice_angstrom": [[6.478, 5.61, 0.0], [-8.097, 2.805, 0.0], [3.824, -0.056, 34.855]], "species": ["Pd", "Pd", "Pd", "Pd", "Mg", "Mg", "Pd", "Pd", "Pd", "Mg", "Mg", "O", "O", "O", "Mg", "O", "Mg", "Mg", "Mg", "Mg", "O", "Zn", "O", "O", "O", "O", "Zn", "O", "O", "Zn", "Zn", "Zn", "Zn", "Zn", "Zn", "Zn", "Zn", "Zn", "Zn", "Zn", "Zn", "O", "O", "O", "O", "O", "O", "O", "Zn", "Zn", "Zn", "Zn", "Zn", "Zn", "Zn", "O", "O", "O", "O", "O", "O", "O", "Zn", "Zn", "Zn", "Zn", "Zn", "Zn", "Zn", "O", "O", "O", "O", "O", "O", "O", "Zn", "Zn", "Zn", "Zn", "Zn", "Zn", "Zn", "O", "O", "O", "O", "O", "O", "O", "Zn", "Zn", "Zn", "Zn", "Zn", "Zn", "Zn", "O", "O", "O", "O", "O", "O", "O", "Zn", "Zn", "Zn", "Zn", "Zn", "Zn", "Zn", "O", "O", "O", "O", "O", "O", "O", "Zn", "Zn", "Zn", "Zn", "Zn", "Mg", "Zn", "O", "O", "O", "O", "O", "O", "O", "Mg", "Mg", "Mg", "Mg", "Pd", "Pd", "Pd", "Pd", "Mg", "Mg", "Mg", "Mg", "Pd", "Pd", "Pd", "Pd", "Mg", "Mg", "Mg", "Mg", "Pd", "Pd", "Pd", "Pd", "Mg", "Mg", "Mg", "Mg", "Pd", "Pd", "Pd", "Pd", "Mg", "Mg", "Mg", "Mg"], "cartesian_positions_angstrom": [[-3.035, 5.101, -13.799], [-6.261, 2.371, -13.885], [1.182, 3.71, -13.869], [-2.3, 1.054, -13.934], [3.506, 4.393, -12.644], [-0.477, 5.512, -12.761], [-8.027, 4.176, -12.82], [-5.317, 4.543, -12.427], [-4.422, 1.191, -12.309], [-2.206, 3.046, -11.591], [0.839, 3.03, -10.959], [-0.705, 4.346, -11.169], [1.517, 6.786, -9.827], [4.208, 4.585, -10.827], [-5.106, 3.019, -10.346], [-3.334, 3.803, -10.064], [-2.981, 5.646, -10.62], [-0.523, -0.044, -10.705], [2.876, 5.409, -9.76], [-0.006, 5.536, -9.728], [1.473, 4.029, -9.374], [-3.184, 3.774, -8.124], [0.088, -1.689, -9.8], [-4.966, 3.017, -7.472], [-3.436, 5.688, -7.552], [3.267, 5.634, -7.679], [0.28, 3.542, -7.726], [-1.568, 2.833, -7.471], [-0.111, 5.62, -7.556], [-6.77, 3.835, -8.111], [1.558, 6.73, -7.8], [2.801, 3.495, -7.752], [-1.287, 0.898, -7.876], [-1.813, 6.902, -7.875], [-4.933, 2.885, -5.481], [-3.285, 5.629, -5.541], [-1.665, 2.811, -5.468], [-0.055, 5.614, -5.527], [-0.047, -0.034, -5.697], [1.557, 2.793, -5.633], [3.226, 5.602, -5.573], [-6.588, 3.755, -4.904], [3.181, 3.747, -4.914], [-3.279, 3.765, -4.908], [-1.663, 6.544, -4.902], [-1.648, 0.92, -4.927], [-0.036, 3.754, -4.892], [1.599, 6.567, -4.974], [-6.478, 3.74, -2.929], [3.239, 3.74, -2.929], [-3.239, 3.74, -2.929], [-1.619, 6.545, -2.929], [-1.619, 0.935, -2.929], [0.0, 3.74, -2.929], [1.619, 6.545, -2.929], [-4.858, 2.805, -2.296], [-3.239, 5.61, -2.296], [-1.619, 2.805, -2.296], [0.0, 5.61, -2.296], [0.0, 0.0, -2.296], [1.619, 2.805, -2.296], [3.239, 5.61, -2.296], [-4.858, 2.805, -0.316], [-3.239, 5.61, -0.316], [-1.619, 2.805, -0.316], [0.0, 5.61, -0.316], [0.0, 0.0, -0.316], [1.619, 2.805, -0.316], [3.239, 5.61, -0.316], [-6.478, 3.74, 0.316], [3.239, 3.74, 0.316], [-3.239, 3.74, 0.316], [-1.619, 6.545, 0.316], [-1.619, 0.935, 0.316], [0.0, 3.74, 0.316], [1.619, 6.545, 0.316], [-6.478, 3.74, 2.296], [3.239, 3.74, 2.296], [-3.239, 3.74, 2.296], [-1.619, 6.545, 2.296], [-1.619, 0.935, 2.296], [0.0, 3.74, 2.296], [1.619, 6.545, 2.296], [-4.858, 2.805, 2.929], [-3.239, 5.61, 2.929], [-1.619, 2.805, 2.929], [0.0, 5.61, 2.929], [0.0, 0.0, 2.929], [1.619, 2.805, 2.929], [3.239, 5.61, 2.929], [-4.875, 2.797, 4.906], [-3.246, 5.599, 4.904], [-1.613, 2.798, 4.904], [-0.003, 5.615, 4.905], [0.001, 0.012, 4.907], [1.628, 2.79, 4.906], [3.238, 5.607, 4.906], [-6.48, 3.736, 5.577], [3.238, 3.738, 5.54], [-3.243, 3.722, 5.518], [-1.63, 6.55, 5.514], [-1.623, 0.932, 5.548], [0.01, 3.74, 5.515], [1.619, 6.54, 5.544], [-3.245, 3.672, 7.483], [-1.67, 6.573, 7.479], [0.053, 3.754, 7.48], [3.235, 3.733, 7.514], [1.619, 6.537, 7.521], [-1.627, 0.93, 7.528], [-6.482, 3.736, 7.57], [-3.247, 5.55, 8.092], [-0.044, 5.635, 8.091], [-1.573, 2.82, 8.105], [3.234, 5.6, 8.167], [-0.021, -0.003, 8.19], [-4.857, 2.782, 8.191], [1.63, 2.811, 8.191], [-3.26, 5.342, 10.023], [-0.214, 5.748, 10.022], [-1.393, 2.914, 10.042], [3.237, 5.592, 10.153], [-4.864, 2.686, 10.184], [1.704, 2.846, 10.17], [-0.102, 0.032, 10.184], [-6.487, 3.735, 10.702], [-1.689, 1.068, 10.801], [3.385, 3.699, 10.796], [-1.842, 6.554, 10.806], [-3.162, 3.526, 10.81], [1.525, 6.409, 10.81], [0.14, 3.911, 10.788], [-2.596, 2.16, 12.284], [-3.316, 6.708, 12.279], [0.948, 5.097, 12.299], [-6.508, 3.656, 12.627], [-0.018, 2.77, 13.713], [-4.057, 4.162, 13.7], [-0.83, 6.946, 13.726], [3.216, 5.574, 13.809], [-1.643, 4.622, 14.423], [2.418, 3.221, 14.473], [-0.829, 0.432, 14.473], [-4.886, 1.829, 14.499], [-3.251, 6.499, 15.338], [0.785, 5.093, 15.339], [-2.447, 2.298, 15.348], [-6.504, 3.695, 15.387], [-0.817, 6.959, 16.386], [3.219, 5.564, 16.434], [-4.061, 4.169, 16.363], [-0.018, 2.768, 16.379], [-4.862, 1.834, 17.318], [-0.816, 0.42, 17.274], [-1.633, 4.636, 17.244], [2.419, 3.225, 17.294], [-3.246, 6.51, 18.22], [0.816, 5.107, 18.231], [-6.483, 3.697, 18.22], [-2.434, 2.279, 18.23], [-0.775, 6.992, 19.176], [3.201, 5.567, 19.246], [-4.069, 4.144, 19.125], [0.028, 2.768, 19.125], [2.492, 3.221, 20.166], [-1.618, 4.604, 19.937], [-0.847, 0.43, 20.058], [-4.872, 1.858, 20.307]]}}], "notes_on_the_results": {"notes": ["in cell 1 one or more of the contact's atoms have at least four O neighbours, as in their oxide, which the mixed layer's thickness can miss; the barrier is that of this reacted interface", "at electron barriers under 0.37 eV the Fermi level is inside r²SCAN's own conduction band, whose electrons may hold the barrier up", "a negative interface energy may mean that the two crystals gain by reacting, or may come from where a free chemical potential was put in its range. The barrier is that of the arrangements found, and another search could give a different one", "the search could add or remove atoms at the chemical potentials given, as if from a reservoir, and the interface energy includes what that gained; had the two crystals been their only source, with pure elements left over, the same cells would give 0.93 J/m², or less if those elements reacted in turn"]}, "run_times": ["structure search with the learned potential PET-MAD (168 atoms): 471 s on 16 vCPUs (Intel Xeon).", "r²SCAN relaxation in our DFT code (168 atoms): 450 s on 16 vCPUs (Intel Xeon).", "r²SCAN single point in our DFT code (168 atoms): 1,690 s on 16 vCPUs (Intel Xeon)."]}